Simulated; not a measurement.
{"formula": "Mn3Sn", "space_group": "Cmcm", "property": "sound speeds, the Debye temperature, and rough estimates of the thermal conductivity", "method": {"name": "Christoffel's equation for sound, starting from the crystal as relaxed in r²SCAN+D4", "program": "dft", "run_in": "r²SCAN+D4", "by_quantity": ["Debye temperature, longitudinal speed of sound, transverse speed of sound: r²SCAN+D4, from the elastic constants"], "in_general": "The elastic constants, from strained cells in the ground state's own method, give the speeds and the Debye temperature. Cahill's model gives the conductivity of a glass, and Slack's formula a rough one for the crystal, with no scattering calculated and the anharmonicity guessed from Poisson's ratio. In our test on 51 measured crystals, with r²SCAN's elastic constants, Slack's was typically off by a factor of 2.6, either way. The ground state's own program gives the stresses. Our own scripts fit the elastic constants to them, and apply the published formulas.", "caveats": ["Real crystals have a little extra Mn on the Sn sites. This is the ideal Mn₃Sn."]}, "values": {"longitudinal_sound_speed_of_a_polycrystal_in_km/s": 4.25, "shear_sound_speed_of_a_polycrystal_in_km/s": 2.44, "Debye_mean_of_the_sound_speeds_in_km/s": 2.7, "highest_sound_speed_in_any_direction_in_km/s": 4.59, "lowest_sound_speed_in_any_direction_in_km/s": 2.24, "acoustic_impedance_of_a_polycrystal_in_MRayl": 30.6, "Debye_temperature_from_the_elastic_constants_in_K": 317, "least_lattice_thermal_conductivity_at_300_K_by_Cahill's_model_in_W/(m_K)": 0.73, "lattice_thermal_conductivity_at_300_K_by_Slack's_formula_in_W/(m_K)": null}, "structure": {"cell": {"a": 5.717, "b": 9.859, "c": 4.648}, "sites": [["Mn", "4c", 0, 0.1493, 0.25], ["Mn", "8g", 0.2484, 0.9129, 0.25], ["Sn", "4c", 0, 0.6687, 0.25]], "relaxed_in": "r²SCAN+D4", "starting_structure": "a measured one from the Crystallography Open Database"}, "notes_on_the_results": {"notes": ["Sound, from the elastic constants by the DFT code's r²SCAN+D4: in a polycrystal 4.25 km/s lengthwise and 2.44 in shear, from a bulk modulus of 73.0 GPa, a shear modulus of 42.7 GPa and a density of 7.19 g/cm³. Its acoustic impedance is 30.6 MRayl.", "The three waves' speeds in km/s are 4.22, 2.45 and 2.39 along a; 4.23, 2.45 and 2.24 along b; 4.59, 2.39 and 2.24 along c. Over all directions they range from 2.24 to 4.59.", "Debye temperature: 317 K, from a mean speed of 2.70 km/s, which is over the single crystal's directions and weights the slowest waves most.", "Cahill's model gives 0.73 W/(m K) at 300 K for the conductivity that its lattice would have as a glass, which is roughly the least that it could have.", "In r²SCAN+D4 it is a metal, whose electrons carry and scatter heat, so Slack's estimate is left out.", "A scan of these strained cells with the program dftd4 found no sharp step in D4."]}, "run_times": {"this_calculation": ["r²SCAN+D4 relaxation in a fixed cell for the elastic constants, 7 runs (16 atoms, 858 k-points, spin-polarised): from 7.5 min (3 steps) to 22 min (5 steps) on 16 vCPUs, summing to 1.7 h.", "dftd4, D4 dispersion coefficients under strain (16 atoms): 1 s on 4 vCPUs (AMD EPYC).", "Together these used 27 vCPU-hours."]}}